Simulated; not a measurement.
{"formula": "Zn3GaAlSe6", "space_group": "R3", "property": "point defect", "of": {"defect": "Zn vacancy"}, "method": {"name": "HSE06 supercell at one k-point, with the atoms held where r²SCAN left them after a search in PBEsol, and corrected for its size", "program": "VASP 6.6.1, with our DFT code for the band gap and the permittivities, and pydefect 0.10.1 for the correction"}, "notes": ["Charges from +4 to −2 were calculated, in a supercell of 55 atoms whose images lie 10.2 Å apart. There, at one mean-value k-point, away from Γ, VASP relaxed 37 defect structures with PBEsol, and then, with r²SCAN, the best at each charge that the defect held. A relaxation stops, often at its first step in the second functional, once it is predicted to gain under 4 meV more in the first or 8 meV in the second, and that gain is counted. One that runs out of steps may have up to 50 meV left. The size correction (after Kumagai and Oba) uses a static permittivity of 9.0 to 9.7 by axis.", "VASP then ran HSE06 on six of the defect's structures and on the perfect cell, with the atoms held. Those are the states that were stable in r²SCAN or might become so, and the hybrid hasn't tested any other charge. The valence-band top is the perfect cell's highest level, moved by r²SCAN's step from its k-point to the true top, and the gap of 2.6 eV is HSE06's by our DFT code.", "The remaining notes are on the crystal's structure and ground state.", "The gap in r²SCAN is typically 20 to 30% too narrow, by our tests."], "caution": "Some of these results are doubtful; see the notes after them.", "structure": {"cell": {"a": 6.867, "c": 19.354}, "sites": [["Zn", "9b", 0.0057, 0.3154, 0], ["Ga", "3a", 0, 0, 0.1647], ["Al", "3a", 0, 0, 0.5006], ["Se", "3a", 0, 0, 0.2907], ["Se", "3a", 0, 0, 0.6261], ["Se", "3a", 0, 0, 0.9478], ["Se", "9b", 0.0005, 0.3363, 0.127]], "relaxed_in": "r²SCAN", "starting_structure": "a calculated one, made by putting other elements into a structure from the Materials Project or the Crystallography Open Database and relaxing it with the learned potential PET-OMat"}, "values": {"host_band_gap_eV": 2.58, "stable_charges": [2, 0, -1, -2], "transition_levels": [{"charges": "+2/0", "above_valence_band_eV": 0.1, "below_conduction_band_eV": 2.48}, {"charges": "0/-1", "above_valence_band_eV": 0.96, "below_conduction_band_eV": 1.62}, {"charges": "-1/-2", "above_valence_band_eV": 1.51, "below_conduction_band_eV": 1.07}]}, "ground_state": {"method": "r²SCAN", "program": "our DFT code", "energy_above_hull_meV_per_atom": 22, "magnetic_order": "none"}, "notes_on_the_results": {"notes": ["As the Fermi level rises through the gap, the defect's charge goes from +2 to 0, then −1, then −2. (+2/0) lies 0.10 eV above the valence-band top and 2.48 eV below the conduction-band bottom. It takes more than one electron at once (negative U), and there the charge +1 lies 1.22 eV higher. (0/−1) lies 0.96 eV above the valence-band top and 1.62 eV below the conduction-band bottom. (−1/−2) lies 1.51 eV above the valence-band top and 1.07 eV below the conduction-band bottom.", "Counting from the valence-band top, the study from r²SCAN's energies, in the same gap, has (+2/0) at 0.01 eV; (0/−1) at 0.74 eV; (−1/−2) at 1.47 eV.", "At a charge of −2, its 4 nearest Se (at first 2.37 to 2.52 Å away) move about 0.1 Å inwards. At a charge of −1, with one unpaired electron and 67% of the atoms' spin on one Se, its 4 nearest Se (at first 2.37 to 2.52 Å away) move by up to 0.5 Å inwards. At a charge of 0, one Se atom nearby moves 1.1 Å towards the site, and then has 1 Se at 2.47 Å and 2 Zn at 2.48 to 2.53 Å, while one other Se atom moves 0.6 Å towards the site. At a charge of +2, one Se atom nearby moves 3.0 Å, into the empty site, and then has 3 Se at 2.42 to 2.64 Å.", "At a charge of 0 or above, the vacancy's holes can bond the anions around it in many ways. So further starting structures brought those anions together, or moved one towards the empty site. The most promising new structures, if any, were also relaxed in r²SCAN, and count where it finds them clearly lower. A still lower one isn't ruled out. That near the valence-band top, and at so high a charge, (+2/0) may not lie in the gap at all, given the error of the correction for the cell's size.", "At a charge of +2 it has in effect become Se on Zn's site beside a vacancy of Se. No barrier to that change was calculated, so a plain vacancy may persist, with other levels. Only the nearest neighbours are listed, so longer bonds may be left out.", "HSE06 often makes so wide a gap too narrow, by a few tenths of an eV or, in the widest, by over 2 eV, so levels may lie further from one edge or both than is given, and one just inside the true gap may be missed."], "on_the_method": {"known_error": "This sort of defect wasn't checked systematically, but donors' levels deeper than 0.1 eV were 0.3 eV from measured ones on average, and anion vacancies' 0.5 eV."}}, "run_times": {"this_property": ["Our DFT code, r²SCAN single point (11 atoms, 50 k-points): 6 s on 4 vCPUs (AMD EPYC).", "Our DFT code, HSE06 single point with band energies (11 atoms, 50 k-points, bands at 2 k-points): 2.1 min on 16 vCPUs (Intel Xeon).", "Our DFT code, r²SCAN single point with band energies (11 atoms, 81 k-points, bands at 4 k-points): 8 s on 4 vCPUs (AMD EPYC).", "Our DFT code, r²SCAN DFPT Γ-point phonons, permittivity and Born charges with their ground state (11 atoms, 4×4×4 k-mesh, further k-points of its own for the field's response): 84 s on 16 vCPUs (AMD EPYC).", "pydefect, finite-size charge corrections, 36 runs: 2 to 4 s each on 4 vCPUs, summing to 77 s.", "Its runs, timed or not, include those on the perfect crystal, and the semilocal search for the defect's structures."]}}